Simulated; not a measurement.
{"formula": "Ti3Ir", "space_group": "Pm-3n", "property": "sound speeds, the Debye temperature, and rough estimates of the thermal conductivity", "method": {"name": "Christoffel's equation for sound, starting from the crystal as relaxed in revTPSS", "program": "VASP 6.6.1", "run_in": "revTPSS", "by_quantity": ["Debye temperature, longitudinal speed of sound, transverse speed of sound: revTPSS, from the elastic constants"], "in_general": "The elastic constants, from strained cells in the ground state's own method, give the speeds and the Debye temperature. Cahill's model gives the conductivity of a glass, and Slack's formula a rough one for the crystal, with no scattering calculated and the anharmonicity guessed from Poisson's ratio. In our test on 51 measured crystals, with r²SCAN's elastic constants, Slack's was typically off by a factor of 2.6, either way. The ground state's own program gives the stresses. Our own scripts fit the elastic constants to them, and apply the published formulas."}, "caution": "Some of these results are doubtful; see the notes after them.", "values": {"longitudinal_sound_speed_of_a_polycrystal_in_km/s": 4.7, "shear_sound_speed_of_a_polycrystal_in_km/s": 1.3, "Debye_mean_of_the_sound_speeds_in_km/s": 1.48, "highest_sound_speed_in_any_direction_in_km/s": 4.79, "lowest_sound_speed_in_any_direction_in_km/s": 1.17, "acoustic_impedance_of_a_polycrystal_in_MRayl": 42.7, "Debye_temperature_from_the_elastic_constants_in_K": 178, "least_lattice_thermal_conductivity_at_300_K_by_Cahill's_model_in_W/(m_K)": 0.6, "lattice_thermal_conductivity_at_300_K_by_Slack's_formula_in_W/(m_K)": null}, "structure": {"cell": {"a": 4.969}, "sites": [["Ti", "6c", 0.25, 0, 0.5], ["Ir", "2a", 0, 0, 0]], "relaxed_in": "revTPSS", "starting_structure": "a measured one from the Crystallography Open Database"}, "notes_on_the_results": {"notes": ["Sound, from the elastic constants by VASP's revTPSS: in a polycrystal 4.70 km/s lengthwise and 1.30 in shear, from a bulk modulus of 180 GPa, a shear modulus of 15.5 GPa and a density of 9.09 g/cm³. Its acoustic impedance is 42.7 MRayl.", "The three waves' speeds in km/s are 4.79, 1.17 and 1.17 along a. Over all directions they range from 1.17 to 4.79.", "Debye temperature: 178 K, from a mean speed of 1.48 km/s, which is over the single crystal's directions and weights the slowest waves most.", "Cahill's model gives 0.60 W/(m K) at 300 K for the conductivity that its lattice would have as a glass, which is roughly the least that it could have.", "In revTPSS it is a metal, whose electrons carry and scatter heat, so Slack's estimate is left out.", "A strain moves atoms by up to 0.07 Å, so a constant may depend on the strain's size."]}, "run_times": {"this_calculation": ["The learned potential PET-OMat, finite-difference Hessian to precondition DFT's relaxation, 3 runs (8 atoms): 1 to 8 s each on 4 vCPUs (Intel Xeon), summing to 17 s.", "VASP, revTPSS relaxation in a fixed cell for the elastic constants, 2 runs (8 atoms, 14×14×14 k-mesh): 28 min (4 steps) and 31 min (6 steps) on 32 vCPUs.", "VASP, revTPSS relaxation in a fixed cell for the elastic constants (8 atoms, 14×14×14 k-mesh, 1 step): 4.2 min on 16 vCPUs (Intel Xeon).", "VASP, revTPSS single point for the elastic constants (8 atoms, 14×14×14 k-mesh): 3.4 min on 16 vCPUs (AMD EPYC).", "Together these used 33 vCPU-hours."]}}